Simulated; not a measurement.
{"formula": "C11H8AgN3O3S", "space_group": "P-1", "property": "Bader charges", "method": {"name": "r²SCAN+rVV10, with Bader's analysis of the density", "program": "our DFT code", "known_error": "In our tests on over 100 crystals, our DFT code's and VASP's mean charges of an element differed by 0.01 e in the median, and by about 0.3 e at most, in perchlorates, where our DFT code's match a calculation with all the electrons."}, "notes": ["Sites are numbered by element in the order of the structure's list, and are given only where an element's atoms differ by 0.05 e or more.", "A Bader charge is not an oxidation state: in a salt it's usually smaller, and in an alloy it also counts how the atoms share the space.", "Our own script averages the atoms' charges, and gives any maximum of the density on a bond between two like atoms of a non-metal or metalloid to those atoms.", "The remaining notes are on the crystal's structure and ground state.", "r²SCAN+rVV10 puts Cu's and Ag's filled d levels too high, so such a compound's gap is typically 0.6 to 1.1 eV too narrow, and can close."], "structure": {"cell": {"a": 7.231, "b": 7.72, "c": 11.355, "alpha": 70.33, "beta": 82.07, "gamma": 71.03}, "sites": [["Ag", "2i", 0.064, 0.3128, 0.4264], ["C", "2i", 0.2158, 0.3586, 0.7769], ["C", "2i", 0.1884, 0.8808, 0.1964], ["C", "2i", 0.2003, 0.8028, 0.1013], ["C", "2i", 0.241, 0.8887, 0.3975], ["C", "2i", 0.261, 0.7693, 0.314], ["C", "2i", 0.2977, 0.0803, 0.6716], ["C", "2i", 0.2884, 0.6047, 0.1276], ["C", "2i", 0.3267, 0.1747, 0.8445], ["C", "2i", 0.3675, 0.0312, 0.7906], ["C", "2i", 0.349, 0.5724, 0.3403], ["C", "2i", 0.3621, 0.4912, 0.2456], ["O", "2i", 0.1049, 0.793, 0.8225], ["O", "2i", 0.2213, 0.2335, 0.1069], ["O", "2i", 0.2959, 0.8196, 0.5061], ["N", "2i", 0.1493, 0.3976, 0.6646], ["N", "2i", 0.1582, 0.0802, 0.3385], ["N", "2i", 0.1913, 0.2576, 0.6116], ["H", "2i", 0.1464, 0.8892, 0.0088], ["H", "2i", 0.1777, 0.4796, 0.813], ["H", "2i", 0.2971, 0.5388, 0.0558], ["H", "2i", 0.3217, 0.9761, 0.6221], ["H", "2i", 0.3738, 0.1506, 0.9365], ["H", "2i", 0.4111, 0.4841, 0.4306], ["H", "2i", 0.4514, 0.8848, 0.8374], ["H", "2i", 0.4327, 0.3381, 0.2638], ["S", "2i", 0.1037, 0.1241, 0.1951]], "relaxed_in": "r²SCAN+rVV10", "starting_structure": "a measured one from the Crystallography Open Database"}, "values": {"mean_charges_e": {"Ag": 0.63, "C": 0.2, "O": -1.33, "N": -0.98, "H": 0.12, "S": 3.16}, "charges_of_unlike_sites_e": {"C1": 0.54, "C2": -0.24, "C3": -0.01, "C4": 1.5, "C5": -0.03, "C6": 0.54, "C7": -0.02, "C8": -0.02, "C9": -0.01, "C10": -0.02, "C11": -0.03, "O1": -1.38, "O2": -1.38, "O3": -1.23, "N1": -0.73, "N2": -1.48, "N3": -0.74, "H1": 0.08, "H2": 0.14, "H3": 0.1, "H4": 0.18, "H5": 0.12, "H6": 0.11, "H7": 0.12, "H8": 0.07}, "mean_basin_volumes_Å3": {"Ag": 21.5, "C": 10.0, "O": 18.4, "N": 12.7, "H": 6.0, "S": 5.7}}, "ground_state": {"method": "r²SCAN+rVV10", "program": "our DFT code", "energy_above_hull_meV_per_atom": 323, "magnetic_order": "none"}, "run_times": {"this_property": ["Our DFT code, r²SCAN+rVV10 single point with Bader charges (54 atoms, 75 k-points): 22 s on 16 vCPUs (AMD EPYC)."]}}